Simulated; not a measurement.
{"formula": "Hf2ZrNi4Sb4", "space_group": "I-42m", "property": "phonon spectrum", "method": {"name": "harmonic phonons by finite displacements in r²SCAN", "program": "The DFT code for the forces and phonopy 4.13 for the interpolation, with our own scripts for the force constants and sums", "known_error": "In our tests of r²SCAN on insulators without moments, the highest optical frequency at Γ, without any longitudinal shift, was typically 1.3% from the measured one (91 crystals) and the entropy at 298 K 1.2% (62), with nine in ten within about 6 and 4%, but one soft polar mode was 30% too low."}, "notes": ["The force constants are from frozen waves at 4 distinct wavevectors, on a superlattice that is at least 12 Å across.", "The LO–TO splitting is from Born charges and ε∞ found by perturbation theory with r²SCAN.", "The optical frequencies at Γ are without the shift of the longitudinal modes.", "The sums over the modes are given whether or not the crystal survives to each temperature, and leave out anharmonicity and thermal expansion.", "An instability between the calculated wavevectors could be missed, as could a weak one to a uniform strain.", "The Debye temperature is that of a Debye spectrum with the same mean frequency, and can lie far from the usual one, which rests on the sound waves.", "The dispersion's lines are in the reciprocal axes of the conventional cell, and run from Γ up to the wave that doubles the primitive cell. A point with * is interpolated, which is least sure for the lowest branches, and can make a real mode imaginary. At ζ = 0 the longitudinal modes have their shift for that direction.", "Wavevectors q are in the reciprocal axes of the conventional cell.", "The values leave out spin–orbit coupling."], "caution": "The crystal's structure or ground state is in some doubt; see the notes after the results.", "structure": {"cell": {"a": 6.053, "c": 11.943}, "sites": [["Hf", "4d", 0, 0.5, 0.25], ["Zr", "2a", 0, 0, 0], ["Ni", "8i", 0.2399, 0.2399, 0.1298], ["Sb", "4c", 0, 0.5, 0], ["Sb", "4e", 0, 0, 0.2631]], "relaxed_in": "r²SCAN", "starting_structure": "a calculated one from the Open Quantum Materials Database"}, "values": {"has_imaginary_modes": false, "highest_frequency_cm-1": 258, "optical_frequencies_at_gamma_cm-1": [95, 95, 105, 109, 109, 119, 119, 120, 136, 158, 158, 160, 165, 165, 185, 197, 202, 207, 207, 215, 216, 220, 220, 221, 221, 225, 232, 234, 247, 247], "highest_longitudinal_frequency_at_gamma_cm-1": 258, "frequencies_at_zone_boundary_cm-1": {"q = (0, 0, 1)": [59, 59, 85, 85, 100, 100, 104, 109, 112, 112, 113, 128, 152, 164, 164, 164, 167, 171, 171, 208, 208, 211, 216, 216, 220, 222, 223, 224, 224, 244, 246, 246, 254], "q = (1/2, 0, 1/2)": [70, 75, 80, 90, 98, 104, 106, 114, 119, 123, 124, 145, 147, 155, 156, 171, 172, 180, 180, 197, 199, 209, 211, 214, 218, 220, 220, 222, 226, 240, 245, 246, 249], "q = (1/2, 1/2, 0)": [72, 83, 85, 99, 102, 110, 118, 121, 123, 124, 136, 143, 152, 153, 156, 167, 171, 180, 182, 191, 197, 212, 214, 215, 217, 218, 222, 222, 224, 230, 239, 243, 247]}, "dispersion_cm-1": {"(ζ, 0, 0)": {"ζ = 0": [0, 0, 0, 95, 95, 105, 109, 109, 119, 119, 120, 136, 158, 158, 160, 165, 165, 185, 197, 202, 207, 207, 215, 216, 220, 221, 221, 225, 231, 232, 234, 247, 258], "ζ = 1/2*": [67, 70, 86, 89, 100, 101, 109, 112, 118, 123, 129, 145, 149, 157, 157, 166, 173, 180, 180, 191, 207, 208, 212, 212, 217, 221, 222, 222, 224, 241, 244, 248, 249], "ζ = 1": [59, 59, 85, 85, 100, 100, 104, 109, 112, 112, 113, 128, 152, 164, 164, 164, 167, 171, 171, 208, 208, 211, 216, 216, 220, 222, 223, 224, 224, 244, 246, 246, 254]}, "(ζ, ζ, 0)": {"ζ = 0": [0, 0, 0, 95, 95, 105, 109, 109, 119, 119, 120, 136, 158, 158, 160, 165, 165, 185, 197, 202, 207, 207, 215, 216, 220, 221, 221, 225, 231, 232, 234, 247, 258], "ζ = 1/4*": [50, 54, 87, 95, 97, 107, 107, 119, 121, 122, 131, 132, 147, 154, 154, 163, 176, 187, 191, 199, 200, 209, 210, 214, 219, 220, 220, 225, 226, 231, 242, 245, 251], "ζ = 1/2": [72, 83, 85, 99, 102, 110, 118, 121, 123, 124, 136, 143, 152, 153, 156, 167, 171, 180, 182, 191, 197, 212, 214, 215, 217, 218, 222, 222, 224, 230, 239, 243, 247]}, "(0, 0, ζ)": {"ζ = 0": [0, 0, 0, 95, 95, 106, 109, 109, 119, 119, 120, 136, 158, 158, 160, 165, 165, 185, 198, 202, 207, 207, 215, 219, 220, 220, 221, 221, 225, 232, 247, 247, 252], "ζ = 1/2*": [36, 36, 67, 95, 95, 103, 103, 111, 114, 114, 119, 120, 162, 162, 163, 168, 168, 175, 181, 207, 207, 210, 211, 217, 217, 222, 223, 223, 226, 240, 246, 246, 253], "ζ = 1": [59, 59, 85, 85, 100, 100, 104, 109, 112, 112, 113, 128, 152, 164, 164, 164, 167, 171, 171, 208, 208, 211, 216, 216, 220, 222, 223, 224, 224, 244, 246, 246, 254]}}, "density_of_states": {"bin_width_cm-1": 20, "percent_of_modes": [0, 0, 1, 4, 8, 14, 8, 8, 11, 8, 16, 13, 9]}, "mean_frequency_cm-1": 167, "mean_frequency_by_element_cm-1": {"Hf": 131, "Zr": 186, "Ni": 202, "Sb": 146}, "debye_temperature_of_the_mean_frequency_K": 321, "widest_gap_cm-1": 0, "zero_point_energy_meV_per_atom": 31.1, "vibrational_free_energy_meV_per_atom": {"50 K": 31, "100 K": 27, "200 K": 9, "298 K": -20, "600 K": -151, "1000 K": -386}, "vibrational_entropy_J_per_K_mol_atoms": {"50 K": 2.7, "100 K": 10.3, "200 K": 23.7, "298 K": 32.8, "600 K": 49.7, "1000 K": 62.3}, "isochoric_heat_capacity_J_per_K_mol_atoms": {"50 K": 6.4, "100 K": 15.7, "200 K": 21.9, "298 K": 23.5, "600 K": 24.6, "1000 K": 24.8}, "isochoric_specific_heat_at_298_K_J_per_g_K": 0.221, "mean_on_site_force_constant_N_per_m": {"Hf": 202, "Zr": 200, "Ni": 148, "Sb": 172}, "rms_displacement_along_one_axis_at_298_K_Å": {"Hf": 0.062, "Zr": 0.063, "Ni": 0.07, "Sb": 0.068}, "rms_displacement_along_one_axis_at_0_K_Å": {"Hf": 0.029, "Zr": 0.034, "Ni": 0.04, "Sb": 0.033}, "rms_displacement_by_axis_at_298_K_Å": {"Hf": {"c": 0.062, "perpendicular to c": 0.062}, "Zr": {"c": 0.065, "perpendicular to c": 0.062}, "Ni": {"c": 0.07, "perpendicular to c": 0.07}, "Sb": {"c": 0.067, "perpendicular to c": 0.069}}}, "ground_state": {"method": "r²SCAN", "program": "dft", "energy_above_hull_meV_per_atom": 0, "magnetic_order": "none"}, "notes_on_the_results": {"notes": ["The zone's boundary is listed only where a wave doubles the cell. The softest mode there has 47% of its kinetic energy on Hf, 37% on Sb and 16% on Ni, and moves the atoms mostly perpendicular to c.", "The spectrum has no gap wider than 6 cm⁻¹.", "The remaining notes are on the crystal's structure and ground state.", "Without spin–orbit coupling, a narrow gap in r²SCAN of a compound of Sb, Te, Hg or Tl can be too wide as well as too narrow."]}, "run_times": {"this_property": ["r²SCAN single point (11 atoms, 256 k-points): 32 s on 4 vCPUs (AMD EPYC).", "r²SCAN single point, 46 runs: from 22 s (11 atoms, 256 k-points) to 76 s (22 atoms, 128 k-points) on 16 vCPUs (AMD EPYC), summing to 41 min.", "r²SCAN DFPT permittivity and Born charges with their ground state (11 atoms, 5×5×5 k-mesh, further k-points of its own for the field's response): 50 s on 16 vCPUs (AMD EPYC).", "phonopy, phonon spectrum and thermal properties from given force constants (11 atoms): 3 s on 4 vCPUs (AMD EPYC).", "phonopy, phonon density of states from given force constants (11 atoms): 2 s on 4 vCPUs (AMD EPYC).", "phonopy, phonon dispersion from given force constants (11 atoms): 1 s on 4 vCPUs (AMD EPYC).", "Together these used 11 vCPU-hours."]}}